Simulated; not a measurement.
{"formula": "GaAl7N8", "space_group": "Cm", "property": "point defect", "of": {"defect": "Er on Ga's site"}, "method": {"name": "HSE06 supercell at one k-point, with the atoms relaxed from where r²SCAN left them after a search in PBEsol, and corrected for its size, with r²SCAN's changes of energy in a larger supercell of 128 atoms, with the 4f electrons of Er held in the core, as many as Er³⁺ has", "program": "VASP 6.6.1, with our DFT code for the band gap and the permittivities, and pydefect 0.10.1 for the correction", "known_error": "This sort of defect wasn't checked systematically, but donors' levels deeper than 0.1 eV were 0.3 eV from measured ones on average, and anion vacancies' 0.5 eV; any level at which the 4f shell of Er gains or loses an electron is missing, and so is any charge that needs one; it binds localised holes less deeply than our study in r²SCAN, by up to 2 eV in the widest gaps; those tests had no larger supercell and no relaxation in the hybrid."}, "notes": ["Charges from +2 to −2 were calculated, in a supercell of 64 atoms whose images lie 9.6 Å apart. There, at one mean-value k-point, away from Γ, VASP relaxed 23 defect structures with PBEsol, and then, with r²SCAN, the best at each charge that the defect held. A relaxation stops, often at its first step in the second functional, once it is predicted to gain under 4 meV more in the first or 8 meV in the second, and that gain is counted. One that runs out of steps may have up to 50 meV left. The size correction (after Kumagai and Oba) uses a static permittivity of 7.9 to 9.2 by axis.", "An electron that might trap itself beside it wasn't sought.", "The remaining notes are on the crystal's structure and ground state.", "The gap in r²SCAN is typically 20 to 30% too narrow, by our tests."], "caution": "Some of these results are doubtful; see the notes after them.", "structure": {"cell": {"a": 10.018, "b": 6.231, "c": 7.364, "beta": 132.88}, "sites": [["Ga", "2a", 0, 0, 0], ["Al", "2a", 0.0854, 0, 0.6667], ["Al", "2a", 0.5012, 0, 0.0005], ["Al", "2a", 0.5827, 0, 0.666], ["Al", "4b", 0.2511, 0.2502, 0.5007], ["Al", "4b", 0.3348, 0.2494, 0.1681], ["N", "2a", 0.3109, 0, 0.0007], ["N", "2a", 0.3929, 0, 0.6667], ["N", "2a", 0.8053, 0, 1], ["N", "2a", 0.8928, 0, 0.6602], ["N", "4b", 0.0613, 0.2506, 0.5007], ["N", "4b", 0.1471, 0.2547, 0.1709]], "relaxed_in": "r²SCAN", "starting_structure": "an ordered model of a disordered alloy, made by putting other elements into a structure from the Materials Project or the Crystallography Open Database and relaxing it with the learned potential PET-OMat"}, "values": {"stable_charges": null, "transition_levels": null}, "ground_state": {"method": "r²SCAN", "program": "our DFT code", "energy_above_hull_meV_per_atom": 3, "magnetic_order": "none"}, "notes_on_the_results": {"notes": ["VASP then relaxed the perfect cell and six of the defect's structures in HSE06, on the same lattice. The perfect cell's atoms moved by up to 0.01 Å, which gained 0.01 eV, and the defect's structures were given the same moves beforehand. The valence-band top is the perfect cell's highest level, moved by r²SCAN's step from its k-point to the true top, and the gap of 5.2 eV is HSE06's by our DFT code.", "With r²SCAN, VASP also relaxed the states that are stable or nearly so in a larger supercell, of 128 atoms whose images lie 11.8 Å apart, and corrected them likewise. That changed their energies by +0.02 eV at +1 and +0.07 eV at 0. HSE06 wasn't run in that cell, and its energies at those charges are given the same changes.", "Its levels in HSE06 aren't settled, since the study in r²SCAN, with self-interaction taken out, traps a hole on it, and the hybrid binds it less than that study does, and by under 0.6 eV if at all, starting from a structure from that study.", "Counting from the valence-band top, the study from r²SCAN's energies, in the same gap, has (+1/0) at 0.41 eV. That study's energy at a charge of +1 isn't plain r²SCAN's, whose self-interaction tends to spread a carrier. The trapped hole's energy is taken from its orbital, as calculated in the same structure without that carrier.", "These further numbers aren't settled. By HSE06's own states, at +2, +1, 0, −1 and −2, (+1/0) lies 0.10 eV above the valence-band top."]}, "run_times": {"this_property": ["Our DFT code, r²SCAN single point (16 atoms, 63 k-points): 11 s on 4 vCPUs (Intel Xeon Platinum 8259CL).", "Our DFT code, HSE06 single point (16 atoms, 32 k-points): 27 s on 16 vCPUs (Intel Xeon).", "Our DFT code, r²SCAN single point with band energies (16 atoms, 108 k-points, bands at 4 k-points): 22 s on 4 vCPUs (Intel Xeon Platinum 8259CL).", "Our DFT code, r²SCAN DFPT Γ-point phonons, permittivity and Born charges with their ground state (16 atoms, 63 k-points, 63-point k-mesh for the density and further k-points of its own for the field's response): 81 s on 4 vCPUs (Intel Xeon 6975P-C).", "pydefect, finite-size charge corrections, 34 runs: 1 to 5 s each on 4 vCPUs, summing to 77 s.", "Its runs, timed or not, include those on the perfect crystal, and the semilocal search for the defect's structures."]}}